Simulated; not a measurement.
{"formula": "Ti2TaSi2", "space_group": "P4/mbm", "property": "orbital make-up of the electronic states", "method": {"name": "r²SCAN, with Löwdin's projections of the states", "program": "our DFT code", "known_error": "In our tests on 61 crystals, our DFT code and VASP agreed within 0.05 eV on a centre and 1 point on a share nine times in ten, but another choice of orbitals often changes a share by 10 to 60% of itself, and typically moves a centre by 0.1 eV, or by 0.3 for an early metal's d and 0.7 for a metal's p."}, "notes": ["Our DFT code projects the states on free atoms' orbitals, made orthogonal by Löwdin's method, and our own script averages over energy, so counts and shares are approximate.", "A shell's centre is the mean energy of the middle 80% of its filled states, over all its element's atoms, and its marks are the means around their 10% and 90% points. Its count includes its share of the bonds, so a formally empty shell has one too.", "Energies are from the Fermi level, and states are counted down to −17 eV. A shell may have gaps between its marks, so its centre is a mean and needn't be a level. Weight in a distant band can pull a mark far out, and the centre too.", "Densities of states are of both spins, and are converged to about 5%, except beside narrow peaks and in dips. Those at the Fermi level are averaged over about 0.1 eV, so beside a steep edge they take in its tail.", "The rest of the states lies in shells that aren't named, such as most elements' outer s, or in no orbital, as between the atoms. Most metals' empty p shells aren't projected on, so their neighbours' counts and shares take in part of that weight.", "These states are calculated without spin–orbit coupling, which would split Ta 5d."], "structure": {"cell": {"a": 6.684, "c": 3.403}, "sites": [["Ti", "4g", 0.1727, 0.6727, 0], ["Ta", "2b", 0, 0, 0.5], ["Si", "4h", 0.3739, 0.8739, 0.5]], "relaxed_in": "r²SCAN", "starting_structure": "a calculated one from the Open Quantum Materials Database"}, "values": {"filled_shells": {"Ti 3d": {"electrons_per_atom": 3.0, "centre_eV": -1.87, "lower_mark_eV": -5.2, "upper_mark_eV": -0.4}, "Ta 5d": {"electrons_per_atom": 4.1, "centre_eV": -1.95, "lower_mark_eV": -5.3, "upper_mark_eV": -0.5}, "Si 3p": {"electrons_per_atom": 3.0, "centre_eV": -3.58, "lower_mark_eV": -6.7, "upper_mark_eV": -1.6}}, "states_at_the_fermi_level_per_eV_per_atom": 0.41, "mean_states_per_eV_per_atom_in_ranges_from_the_fermi_level": {"−1.5 to 0 eV": 0.76, "−0.3 to 0 eV": 0.49, "0 to 0.3 eV": 0.34, "0 to 1.5 eV": 0.51}, "shares_at_the_fermi_level_percent": {"Ti 3d": 62, "Ta 5d": 23, "Si 3p": 9, "the rest": 6}, "states_at_the_fermi_level_per_eV_per_atom_of_its_element": {"Ti 3d": 0.64, "Ta 5d": 0.48, "Si 3p": 0.09}}, "ground_state": {"method": "r²SCAN", "program": "our DFT code", "energy_above_hull_meV_per_atom": 0, "magnetic_order": "none"}, "notes_on_the_results": {"notes": ["Within 1.5 eV of the Fermi level the density of states, per eV and atom and averaged over about 0.1 eV, is highest (1.18) at −1.40 eV. It stays above half of that from −1.98 to −0.33 eV, which reaches beyond those 1.5 eV. Within 1.5 eV of the Fermi level it is lowest (0.27) at +0.55 eV."]}, "run_times": {"this_property": ["Our DFT code, r²SCAN single point with density of states (10 atoms, 360 k-points, 1,900-point k-mesh for the density of states): 9 s on 16 vCPUs (AMD EPYC)."]}}